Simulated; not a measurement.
{"material": "amorphous SiO₂/largely crystalline HfO₂ with an oxide layer of 75% Gd and 25% Dy", "family": "dipole layers between amorphous silica and largely crystalline hafnia", "design": {"dopant": "Dy", "codopant": "Gd", "share": 75}, "added_cations_1e14_per_cm2": {"Dy": 1.81, "Gd": 5.44}, "method": "Learned potentials made this structure. NEP89 quenched the two films, and PET-MAD relaxed them, and then, with every mass set to 25 u, melted the middle of the stack at 5000 K, held it at 3200 K for 4.5 ps, cooled it to 1400 K in 9 ps and then to 100 K, and relaxed it. r²SCAN in VASP at 420 eV (PAW, Γ point, dipole correction) then relaxed it for up to 12 steps, towards 0.12 eV/Å. Atoms tagged 0 stayed where the potentials put them, and those tagged 2 moved as one body. A threshold shift is the vacuum step of a blank, which is the same stack with a layer of HfO₂, less this stack's. The learned potential is poor for open 4f shells, so it melted Y in place of Dy, and only the DFT relaxation tells the two apart. There Dy is trivalent, with its 4f electrons held in the core, so their levels are left out of the gap. The learned potential is poor for open 4f shells, so it melted Y in place of Gd, and only the DFT relaxation tells the two apart. There Gd is trivalent, with its 4f electrons held in the core, so their levels are left out of the gap. Our DFT code has no PAW file of Eu, Gd or Yb with 4f in the core, so VASP calculated these cells. The undoped ones are our DFT code's.", "check_against_measurements": "This method missed its check: for six elements, differences between mean shifts were 0.32 V off, where 0.25 was allowed and predicting no change gives 0.44. That supports a large change's direction, and not its size. The other quantities are unchecked. Measured with Dy alone, in other stacks: about −0.25 V from a 1 nm cap, of which an unknown share reached the interface (Van Elshocht et al., Journal of Vacuum Science and Technology B 27, 209, 2009). Measured with Gd alone, in other stacks: about −0.35 V from a cap of unknown dose, though +0.11 V without the gate's silicon overlayer (Caraveo-Frescas et al., Applied Physics Letters, 2012).", "limits": "There is no silicon channel, gate metal or fixed charge, and the layer was put at the interface by hand. The potentials have no explicit long-range electrostatics. PET-MAD's energies favour large dipoles more than r²SCAN's do, so it probably exaggerates differences between layers. The slab's free faces can set its gap. The melt's height is fixed by an assumed volume for each oxide, which the added thickness mostly repeats.", "note": "This is one small glass. Its step scatters from glass to glass by 0.6 to 1.2 V, depending on the layer, so only the mean of many is a prediction. A state's shares are of its weight inside VASP's PAW spheres, and another division would give other shares.", "caution": "Some of these results are doubtful; see the notes after them.", "zero_of_the_shifts": "The blank only adds HfO₂ to HfO₂, which should shift nothing, yet its vacuum step lies 0.26 ± 0.05 V from that of the stack with no layer, for an unknown cause. So the zero of these shifts is unsure by about that much, and those from the blank were mostly more negative than the measured ones.", "threshold_shift_of_all_cells_V": {"mean": -0.475, "standard_error": 0.069, "cells": 128, "mean_from_the_stack_with_no_layer": -0.21}, "r2SCAN": {"vacuum_step_hafnia_less_silica_eV": -1.853, "slab_gap_eV": 4.058, "highest_filled_state_shares": {"Si": 0.0, "O": 0.93, "Hf": 0.01, "Dy": 0.01, "Gd": 0.05}, "lowest_empty_state_shares": {"Si": 0.0, "O": 0.23, "Hf": 0.68, "Dy": 0.02, "Gd": 0.07}, "threshold_shift_V": 0.38, "largest_force_left_eV_per_angstrom": 0.252, "dopants": {"Dy": {"effective_coordination_number": 5.18, "oxygen_bond_angstrom": 2.254, "share_of_its_oxygens_on_Si": 0.22, "share_of_its_oxygens_on_Hf": 0.78}, "Gd": {"effective_coordination_number": 4.87, "oxygen_bond_angstrom": 2.272, "share_of_its_oxygens_on_Si": 0.62, "share_of_its_oxygens_on_Hf": 0.43}}, "Si_O_Si_bridges": 42, "oxygens_on_one_Si": 13, "O_O_bonds": 0}, "structure_from_the_learned_potentials": {"cell_angstrom": [10.5, 10.5, 29.0], "elements": "Si Si O O O O O Si O O Si O O O Si O O O Si O O Si Si O O O O Si O O O O Si O Si O Si O Si O O O O O Si O Si Si Si O O Si Si O O O O O O Si O O O O O Si O Si Si O Si O O O O Hf O Hf Hf Hf O O O O O O Hf Hf Hf O O O Hf Hf Hf O O O O O Hf O O O O Hf Hf O O Hf O Hf O O O Hf Hf O O O Hf Hf O O Hf O Hf Hf O Hf O Hf O O O O O O O O O O O O Dy O O O Gd Gd O Gd O Dy O O O O Gd Gd O O O Gd", "tags": "00011101010000001100100100011011000111101101111110000000010110110001011022212212211211211212211211212222111122221212121212111122212211111111222211111111111111111111", "positions_angstrom": [[7.484, 8.54, 6.07], [7.099, 0.85, 6.058], [1.597, 6.34, 5.728], [5.688, 2.186, 12.167], [6.478, 7.03, 11.664], [8.808, 1.437, 10.753], [4.735, 9.194, 8.736], [0.294, 3.523, 16.533], [6.748, 2.186, 5.192], [3.265, 1.047, 9.948], [2.865, 2.581, 6.195], [6.34, 3.605, 7.302], [8.898, 7.745, 6.116], [1.711, 3.65, 5.758], [1.023, 4.974, 6.369], [5.766, 0.5, 6.958], [2.579, 6.556, 12.463], [10.085, 3.204, 11.555], [5.43, 6.338, 5.833], [4.28, 2.982, 5.555], [5.389, 4.806, 12.009], [6.027, 9.98, 8.208], [9.657, 0.68, 7.888], [9.872, 5.07, 9.78], [5.428, 6.012, 7.448], [2.886, 7.628, 7.684], [1.308, 4.886, 7.971], [8.704, 5.152, 15.254], [1.42, 6.622, 10.172], [9.919, 5.189, 6.177], [6.756, 0.146, 9.501], [1.459, 3.792, 15.414], [6.574, 5.019, 8.085], [10.076, 2.051, 8.683], [5.82, 3.424, 5.762], [3.466, 3.219, 12.907], [4.635, 3.352, 11.764], [2.779, 10.476, 12.316], [1.156, 6.967, 11.764], [6.456, 7.503, 5.404], [4.038, 3.435, 10.237], [8.079, 4.81, 11.648], [7.07, 8.876, 7.618], [1.157, 3.613, 17.902], [6.648, 5.514, 11.212], [6.459, 5.026, 9.677], [9.694, 4.761, 11.341], [2.328, 0.044, 10.788], [8.216, 10.492, 10.236], [3.097, 2.569, 7.794], [2.08, 8.963, 5.598], [1.762, 10.338, 6.429], [2.645, 7.499, 6.08], [8.332, 1.097, 7.078], [2.472, 10.2, 7.872], [7.482, 9.965, 5.258], [10.321, 6.966, 8.128], [2.532, 9.053, 10.11], [4.007, 6.961, 5.39], [0.574, 5.872, 9.039], [0.664, 8.386, 12.246], [2.395, 1.121, 5.674], [9.276, 10.07, 9.038], [1.463, 2.916, 9.996], [0.201, 0.15, 6.758], [9.241, 6.435, 7.007], [7.943, 5.784, 7.698], [0.001, 2.075, 10.31], [3.154, 8.936, 8.606], [8.074, 9.628, 11.597], [2.922, 2.552, 9.422], [5.884, 4.93, 5.106], [5.61, 4.089, 21.878], [5.612, 7.589, 21.871], [8.137, 0.595, 22.072], [0.191, 7.645, 19.621], [8.134, 7.594, 22.069], [4.353, 0.589, 23.455], [8.136, 0.116, 18.968], [9.603, 4.091, 23.467], [2.883, 7.586, 22.062], [6.756, 7.336, 18.101], [9.497, 1.533, 19.23], [0.362, 0.602, 21.874], [2.024, 0.366, 18.14], [7.565, 2.212, 16.397], [4.354, 4.087, 23.461], [8.836, 0.945, 15.523], [5.49, 7.704, 19.589], [5.643, 2.341, 23.835], [9.573, 6.444, 14.874], [0.359, 4.089, 21.884], [9.603, 7.592, 23.456], [7.327, 9.403, 13.46], [7.911, 5.537, 18.362], [3.204, 2.335, 23.89], [1.328, 7.858, 18.041], [10.474, 1.926, 16.353], [0.395, 9.344, 23.818], [8.606, 10.088, 17.114], [1.771, 9.34, 22.351], [0.361, 7.588, 21.873], [2.887, 0.592, 22.065], [3.204, 9.337, 23.876], [9.132, 4.395, 19.391], [0.621, 0.587, 19.744], [5.234, 4.325, 19.823], [4.394, 2.526, 19.04], [8.453, 5.847, 23.889], [9.606, 0.593, 23.458], [5.614, 0.599, 21.876], [1.767, 2.339, 22.364], [1.632, 9.241, 20.233], [5.643, 9.34, 23.823], [9.671, 9.478, 19.665], [7.019, 5.842, 22.36], [2.796, 9.045, 18.469], [8.135, 4.092, 22.081], [4.32, 8.044, 17.686], [3.205, 5.842, 23.886], [5.195, 0.831, 19.89], [7.022, 9.344, 22.359], [6.706, 2.172, 20.277], [4.272, 9.448, 19.85], [5.847, 2.39, 17.206], [6.148, 0.612, 18.147], [4.352, 7.586, 23.45], [1.767, 5.836, 22.363], [8.456, 9.342, 23.887], [0.471, 4.056, 19.744], [0.394, 5.844, 23.835], [7.019, 2.343, 22.366], [4.301, 6.012, 19.663], [6.865, 8.152, 15.023], [6.846, 9.48, 20.185], [0.769, 0.651, 10.914], [6.827, 5.766, 20.175], [6.154, 4.28, 18.015], [1.511, 2.335, 20.299], [9.204, 9.505, 14.576], [8.455, 2.342, 23.894], [5.643, 5.84, 23.827], [0.395, 2.339, 23.838], [2.884, 4.088, 22.078], [8.781, 7.985, 16.198], [9.326, 6.975, 18.318], [4.469, 2.051, 15.827], [2.304, 0.412, 14.79], [8.041, 2.449, 12.732], [4.322, 0.888, 13.656], [1.198, 5.859, 20.18], [2.341, 1.704, 16.403], [9.712, 1.42, 13.741], [5.54, 6.946, 16.215], [7.137, 0.751, 14.118], [7.494, 5.771, 16.226], [4.236, 6.207, 14.584], [5.28, 9.402, 13.213], [0.655, 10.301, 13.317], [2.585, 4.909, 13.94], [8.301, 4.048, 14.191], [9.494, 4.451, 16.563], [0.14, 5.715, 12.24], [4.607, 7.391, 12.745]]}, "structure_after_r2SCAN": {"cell_angstrom": [10.5, 10.5, 29.0], "elements": "Si Si O O O O O Si O O Si O O O Si O O O Si O O Si Si O O O O Si O O O O Si O Si O Si O Si O O O O O Si O Si Si Si O O Si Si O O O O O O Si O O O O O Si O Si Si O Si O O O O Hf O Hf Hf Hf O O O O O O Hf Hf Hf O O O Hf Hf Hf O O O O O Hf O O O O Hf Hf O O Hf O Hf O O O Hf Hf O O O Hf Hf O O Hf O Hf Hf O Hf O Hf O O O O O O O O O O O O Dy O O O Gd Gd O Gd O Dy O O O O Gd Gd O O O Gd", "tags": "00011101010000001100100100011011000111101101111110000000010110110001011022212212211211211212211211212222111122221212121212111122212211111111222211111111111111111111", "positions_angstrom": [[7.484, 8.54, 6.07], [7.099, 0.85, 6.058], [1.597, 6.34, 5.728], [5.518, 1.964, 12.262], [6.704, 6.819, 11.895], [8.853, 1.245, 10.707], [4.735, 9.194, 8.736], [0.144, 2.452, 16.404], [6.748, 2.186, 5.192], [3.332, 0.995, 9.914], [2.865, 2.581, 6.195], [6.34, 3.605, 7.302], [8.898, 7.745, 6.116], [1.711, 3.65, 5.758], [1.023, 4.974, 6.369], [5.766, 0.5, 6.958], [2.593, 6.307, 12.561], [10.127, 2.998, 11.561], [5.43, 6.338, 5.833], [4.28, 2.982, 5.555], [5.487, 4.619, 12.048], [6.027, 9.98, 8.208], [9.657, 0.68, 7.888], [9.9, 5.002, 9.814], [5.428, 6.012, 7.448], [2.886, 7.628, 7.684], [1.308, 4.886, 7.971], [8.695, 4.304, 15.261], [1.454, 6.518, 10.194], [9.919, 5.189, 6.177], [6.774, 0.149, 9.478], [1.298, 2.846, 15.317], [6.574, 5.019, 8.085], [10.076, 2.051, 8.683], [5.82, 3.424, 5.762], [3.294, 3.256, 12.826], [4.561, 3.212, 11.827], [2.782, 10.49, 12.285], [1.234, 6.736, 11.8], [6.456, 7.503, 5.404], [4.104, 3.363, 10.248], [8.143, 4.601, 11.664], [7.07, 8.876, 7.618], [0.968, 2.57, 17.814], [6.758, 5.34, 11.258], [6.495, 5.051, 9.692], [9.739, 4.55, 11.348], [2.373, 0.009, 10.741], [8.236, 10.338, 10.143], [3.097, 2.569, 7.794], [2.08, 8.963, 5.598], [1.762, 10.338, 6.429], [2.645, 7.499, 6.08], [8.332, 1.097, 7.078], [2.472, 10.2, 7.872], [7.482, 9.965, 5.258], [10.321, 6.966, 8.128], [2.532, 9.01, 10.102], [4.007, 6.961, 5.39], [0.562, 5.845, 9.045], [0.674, 8.123, 12.3], [2.395, 1.121, 5.674], [9.296, 9.98, 8.946], [1.509, 2.833, 9.995], [0.201, 0.15, 6.758], [9.241, 6.435, 7.007], [7.943, 5.784, 7.698], [0.064, 1.96, 10.289], [3.154, 8.936, 8.606], [8.007, 9.38, 11.418], [2.977, 2.509, 9.418], [5.884, 4.93, 5.106], [5.445, 3.168, 21.791], [5.447, 6.669, 21.785], [7.972, -0.325, 21.986], [0.124, 6.683, 19.514], [7.969, 6.673, 21.982], [4.188, -0.332, 23.369], [8.065, -0.98, 18.801], [9.438, 3.171, 23.381], [2.718, 6.666, 21.976], [6.674, 6.476, 18.101], [9.31, 0.505, 19.105], [0.198, -0.318, 21.787], [1.895, -0.548, 18.094], [7.537, 1.318, 16.26], [4.19, 3.167, 23.374], [8.664, 0.009, 15.325], [5.345, 6.761, 19.54], [5.478, 1.421, 23.748], [9.678, 5.54, 14.949], [0.194, 3.169, 21.798], [9.438, 6.672, 23.37], [7.183, 8.627, 13.092], [7.849, 4.691, 18.342], [3.039, 1.414, 23.803], [1.304, 6.884, 17.985], [10.383, 0.852, 16.207], [0.23, 8.423, 23.732], [8.514, 9.105, 16.937], [1.606, 8.419, 22.264], [0.196, 6.668, 21.787], [2.722, -0.328, 21.978], [3.039, 8.417, 23.79], [9.024, 3.47, 19.327], [0.472, -0.353, 19.659], [5.189, 3.336, 19.737], [4.298, 1.561, 18.85], [8.288, 4.927, 23.802], [9.442, -0.327, 23.372], [5.449, -0.321, 21.789], [1.602, 1.419, 22.277], [1.517, 8.322, 20.151], [5.478, 8.42, 23.736], [9.59, 8.486, 19.568], [6.854, 4.921, 22.274], [2.684, 8.148, 18.416], [7.97, 3.172, 21.994], [4.23, 7.111, 17.706], [3.04, 4.922, 23.8], [5.133, -0.121, 19.787], [6.857, 8.423, 22.273], [6.443, 1.413, 20.224], [4.154, 8.555, 19.786], [5.895, 1.528, 17.175], [6.141, -0.288, 18.076], [4.187, 6.666, 23.364], [1.602, 4.916, 22.276], [8.291, 8.422, 23.8], [0.356, 3.13, 19.663], [0.228, 4.924, 23.748], [6.854, 1.423, 22.279], [4.237, 5.029, 19.579], [6.454, 7.166, 14.771], [6.703, 8.599, 20.115], [0.802, 0.532, 10.813], [6.728, 4.841, 20.121], [6.12, 3.418, 17.926], [1.333, 1.397, 20.222], [8.822, 8.624, 14.36], [8.29, 1.421, 23.808], [5.478, 4.92, 23.741], [0.23, 1.418, 23.751], [2.718, 3.168, 21.992], [8.487, 7.112, 15.943], [9.254, 6.073, 18.225], [4.55, 1.337, 15.801], [2.479, -0.33, 14.876], [7.895, 1.842, 12.674], [4.507, 0.326, 13.664], [1.096, 4.915, 20.107], [2.46, 0.981, 16.528], [9.554, 0.743, 13.683], [5.386, 5.925, 16.269], [6.984, 0.015, 13.917], [7.495, 4.981, 16.205], [3.852, 5.474, 14.839], [5.166, 8.829, 13.018], [0.86, 9.997, 13.346], [2.038, 4.522, 13.993], [8.161, 3.412, 14.092], [9.367, 3.422, 16.483], [0.245, 5.441, 12.276], [4.672, 6.682, 13.126]]}, "notes_on_the_results": {"known_limit": "Where our DFT code holds a lanthanide's 4f shell in the core, it uses pslibrary's PAW files with an added f projector. That projector was set by agreement with VASP, so a repeat in VASP isn't wholly independent. "}, "run_times": ["melt and quench of 2 cells with the learned potential PET-MAD, 64 runs (164 atoms): 1,963 to 4,196 s each on 4 vCPUs (AMD EPYC, Intel Xeon).", "r²SCAN relaxation in VASP, 128 runs (164 atoms): 984 to 3,728 s each on 16 vCPUs (AMD EPYC, Intel Xeon).", "HSE06 single point in VASP, 4 runs (164 atoms): 1,331 to 1,927 s each on 16 vCPUs (AMD EPYC, Intel Xeon)."]}